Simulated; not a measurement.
{"formula": "Ti2CrPd", "space_group": "P4/mmm", "property": "electric field gradients and quadrupole couplings", "method": {"name": "r²SCAN", "program": "our DFT code", "known_error": "In our tests on 74 crystals, none a known magnet or with a U, 83 quadrupole couplings lay typically 10% from the measured ones, but small ones can be far off, and in four salts with nearly degenerate d orbitals Fe's Mössbauer splittings were mostly 1.6 to 3 times too large."}, "notes": ["The gradients are for atoms at rest. Vzz is the tensor's principal value of largest size. A coupling is the size of eQVzz/h, for the isotope's tabulated quadrupole moment Q (Stone, IAEA, INDC(NDS)-0833, 2021).", "The gradient at Pd is what is left of large parts that cancel. In our repeats of gradients over 0.3 × 10²¹ V/m² that passed our other checks, our DFT code's and VASP's sizes differed by over a quarter at 3 of 36 sites of Pd and 12 of 55 of Pt.", "The gradients are those of the magnetic state, whose order, uneven filling of the orbitals or slight distortion can give a site a gradient or an asymmetry that the structure's symmetry forbids. Where it makes a site's atoms differ, the largest is given. An NQR line leaves out the hyperfine field of that order, which would split it.", "The remaining notes are on the crystal's structure and ground state.", "r²SCAN puts the magnetic metals Cr, Fe and Co too low in energy beside many of their compounds, so one that has been made can seem unstable, most of all where that element is among its competing phases.", "r²SCAN can give a metal moments that are too large, or that the real one lacks, and can choose the wrong order."], "caution": "Some of these results are doubtful; see the notes after them.", "structure": {"cell": {"a": 3.077, "c": 6.211}, "sites": [["Ti", "2g", 0, 0, 0.2321], ["Cr", "1c", 0.5, 0.5, 0], ["Pd", "1d", 0.5, 0.5, 0.5]], "relaxed_in": "r²SCAN", "starting_structure": "a calculated one from the Open Quantum Materials Database"}, "values": {"sites": {"Ti": {"Vzz_1e21_V_per_m2": 0.78, "asymmetry": 0.0, "Vzz_axis": "along c (towards a neighbouring Ti)", "isotope": "49Ti", "quadrupole_coupling_size_MHz": 4.64, "highest_NQR_line_MHz": 0.994}, "Cr": {"Vzz_1e21_V_per_m2": 3.84, "asymmetry": 0.0, "isotope": "53Cr", "quadrupole_coupling_size_MHz": 13.9, "highest_NQR_line_MHz": 6.96}, "Pd": {"Vzz_1e21_V_per_m2": -7.87, "asymmetry": 0.0, "isotope": "105Pd", "quadrupole_coupling_size_MHz": 126, "highest_NQR_line_MHz": 37.7}}}, "ground_state": {"method": "r²SCAN", "program": "our DFT code", "energy_above_hull_meV_per_atom": 31, "magnetic_order": "ferromagnetic"}, "notes_on_the_results": {"notes": ["At Cr and Pd, a coarser mesh of k-points may change the gradient by up to a quarter, or by 0.04 × 10²¹ V/m² where it is small."]}, "run_times": {"this_property": ["Our DFT code, r²SCAN single point with electric field gradients, 2 runs (4 atoms, spin-polarised): 41 s (6,498 k-points) and 91 s (16,848 k-points) on 16 vCPUs (AMD EPYC)."]}}